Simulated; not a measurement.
{"formula": "BiInAl2Se6", "space_group": "C2/c", "property": "Bader charges", "method": {"name": "r²SCAN+rVV10, with Bader's analysis of the density", "program": "our DFT code", "known_error": "In our tests on over 100 crystals, our DFT code's and VASP's mean charges of an element differed by 0.01 e in the median, and by about 0.3 e at most, in perchlorates, where our DFT code's match a calculation with all the electrons."}, "notes": ["Sites are numbered by element in the order of the structure's list, and are given only where an element's atoms differ by 0.05 e or more.", "A Bader charge is not an oxidation state: in a salt it's usually smaller, and in an alloy it also counts how the atoms share the space.", "Our own script averages the atoms' charges, and gives any maximum of the density on a bond between two like atoms of a non-metal or metalloid to those atoms.", "The values leave out spin–orbit coupling."], "caution": "The crystal's structure or ground state is in some doubt; see the notes after the results.", "values": {"mean_charges_e": {"Bi": 1.21, "In": 1.28, "Al": 2.23, "Se": -1.16}, "charges_of_unlike_sites_e": {"Se1": -1.08, "Se2": -1.02, "Se3": -1.37}, "mean_basin_volumes_Å3": {"Bi": 23.5, "In": 17.2, "Al": 6.5, "Se": 34.9}}, "structure": {"cell": {"a": 12.865, "b": 12.206, "c": 6.841, "beta": 101.76}, "sites": [["Bi", "4e", 0, 0.1012, 0.25], ["In", "4e", 0, 0.7186, 0.25], ["Al", "8f", 0.1868, 0.4138, 0.2966], ["Se", "8f", 0.1224, 0.0978, 0.655], ["Se", "8f", 0.1321, 0.2537, 0.1039], ["Se", "8f", 0.1387, 0.4205, 0.6169]], "relaxed_in": "r²SCAN+rVV10", "starting_structure": "a calculated one from the Alexandria database"}, "ground_state": {"method": "r²SCAN+rVV10", "program": "our DFT code", "energy_above_hull_meV_per_atom": 56, "magnetic_order": "none"}, "notes_on_the_results": {"notes": ["The remaining notes are on the crystal's structure and ground state.", "Spin–orbit coupling narrows the gap in r²SCAN+rVV10 little, if at all. In our tests on such compounds of Pb, Bi or Po, that gap was typically 20 to 30% narrower than HSE06's, which may itself be too wide."]}, "run_times": {"this_property": ["Our DFT code, r²SCAN+rVV10 single point with Bader charges (20 atoms, 75 k-points): 25 s on 16 vCPUs (AMD EPYC)."]}}